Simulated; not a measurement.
{"formula": "BaMgH4", "space_group": "Cmcm", "property": "Seebeck coefficient against doping and temperature", "of": {"carriers": "holes"}, "method": {"name": "Boltzmann equation at a constant relaxation time, on r²SCAN's bands with spin–orbit coupling", "program": "The DFT code and BoltzTraP2 26.3.1", "known_error": "In our only tests with gaps over 1 eV in r²SCAN, on three oxides and TiCoSb, whose gaps reach 2.2 eV, it fell short of all 14 measured coefficients, typically by a third."}, "notes": ["BoltzTraP2 interpolated the bands from 236 k-points that symmetry leaves distinct, and misses further points near the edges by about 1 meV.", "Each mass is that of one parabolic band with as many holes and the same conductivity or Seebeck coefficient.", "The values without an axis are for grains of all orientations side by side.", "While one sign of carrier conducts, the coefficient depends on how the relaxation time changes with energy, and not on its length. The second set of values has scattering in proportion to the density of states, which in doped crystals missed measurements by more, nearly always falling short, and sometimes had the wrong sign.", "The highest power factor is sought among the dopings of 10¹⁷ to 10²¹ per cm³ that give the coefficient the carriers' own sign, and leave the Fermi level within 0.5 eV of the gap.", "Doping only moves the Fermi level in the static crystal's bands, which is crude at 10²¹ per cm³. Phonon drag and polarons are left out, and whether the crystal can be so doped or so heated isn't calculated.", "The remaining notes are on the crystal's structure and ground state.", "The gap in r²SCAN is typically 20 to 30% too narrow, by our tests."], "values": {"net_doping_per_cm3": [1e+18, 1e+19, 1e+20, 1e+21], "seebeck_coefficient_microvolt_per_K": {"300 K": [426, 234, 82, 22], "600 K": [519, 323, 145, 45], "900 K": [576, 379, 193, 69]}, "seebeck_coefficient_with_scattering_by_density_of_states_microvolt_per_K": {"300 K": [373, 186, 49, -1], "600 K": [463, 268, 97, 1], "900 K": [515, 318, 134, 9]}, "seebeck_coefficient_by_axis_microvolt_per_K": {"a": {"300 K": [425, 232, 80, 24], "600 K": [516, 320, 142, 54], "900 K": [574, 377, 192, 85]}, "b": {"300 K": [427, 235, 83, 22], "600 K": [522, 326, 148, 42], "900 K": [579, 382, 195, 63]}, "c": {"300 K": [426, 234, 81, 21], "600 K": [518, 322, 144, 41], "900 K": [574, 377, 191, 62]}}, "conductivity_over_relaxation_time_1e18_per_ohm_m_s": {"300 K": [0.046, 0.46, 4.2, 29], "600 K": [0.043, 0.43, 4.0, 28], "900 K": [0.04, 0.4, 3.8, 27]}, "conductivity_over_relaxation_time_by_axis_1e18_per_ohm_m_s": {"a": {"300 K": [0.037, 0.37, 3.3, 22], "600 K": [0.034, 0.34, 3.1, 22], "900 K": [0.031, 0.31, 2.9, 22]}, "b": {"300 K": [0.048, 0.48, 4.5, 33], "600 K": [0.046, 0.46, 4.4, 32], "900 K": [0.043, 0.43, 4.1, 30]}, "c": {"300 K": [0.053, 0.52, 4.8, 32], "600 K": [0.049, 0.49, 4.6, 31], "900 K": [0.045, 0.45, 4.3, 30]}}, "fermi_level_below_the_valence_band_top_eV": {"300 K": [-0.06, 0.0, 0.12, 0.47], "600 K": [-0.18, -0.06, 0.1, 0.46], "900 K": [-0.33, -0.14, 0.06, 0.44]}, "conductivity_mass_in_electron_masses": {"300 K": [0.61, 0.62, 0.66, 0.97], "600 K": [0.66, 0.66, 0.7, 0.99], "900 K": [0.71, 0.71, 0.74, 1.0]}, "seebeck_mass_in_electron_masses": {"300 K": [0.59, 0.59, 0.61, 0.73], "600 K": [0.61, 0.61, 0.63, 0.75], "900 K": [0.63, 0.63, 0.65, 0.78]}, "highest_power_factor_over_relaxation_time_1e10_W_per_m_K2_s": {"300 K": 3.1, "600 K": 8.5, "900 K": 15}, "doping_at_that_power_factor_per_cm3": {"300 K": 4e+19, "600 K": 1e+20, "900 K": 2e+20}, "seebeck_coefficient_at_that_power_factor_microvolt_per_K": {"300 K": 135, "600 K": 135, "900 K": 138}, "gap_of_these_bands_eV": 2.82}, "structure": {"cell": {"a": 4.17, "b": 13.681, "c": 5.68}, "sites": [["Ba", "4c", 0, 0.3629, 0.25], ["Mg", "4c", 0, 0.0961, 0.25], ["H", "4a", 0, 0, 0], ["H", "4c", 0, 0.5836, 0.25], ["H", "8f", 0, 0.1891, 0.0083]], "relaxed_in": "r²SCAN", "starting_structure": "a calculated one from the Materials Project"}, "ground_state": {"method": "r²SCAN", "program": "dft", "energy_above_hull_meV_per_atom": 5, "magnetic_order": "none"}, "notes_on_the_results": {"notes": ["The bands have a gap of 2.82 eV, against a gap of 2.82 eV without spin–orbit coupling.", "Within 0.3 eV of their top, the valence bands have maxima at the zone-boundary point k = (0, 1, 0) (one valley). Here k is in the reciprocal axes of the conventional cell. Valleys with a barrier of under 15 meV between them count as one."]}, "run_times": {"this_property": ["r²SCAN+SOC single point with band energies, 3 runs (12 atoms, 72 k-points): from 8 s (bands at 70 k-points) to 12 s (bands at 151 k-points) on 16 vCPUs (AMD EPYC), summing to 29 s.", "BoltzTraP2, band interpolation and Boltzmann transport (12 atoms, 6 bands, 236 irreducible k-points): 5 s on 4 vCPUs (AMD EPYC).", "BoltzTraP2, band interpolation and search for valleys (12 atoms, 6 bands, 236 irreducible k-points): 2 s on 4 vCPUs (AMD EPYC).", "Together these used 8.2 vCPU-minutes."]}}